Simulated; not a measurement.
{"formula": "Y5ScP6", "space_group": "C2/m", "property": "electric field gradients and quadrupole couplings", "method": {"name": "r²SCAN", "program": "dft", "known_error": "In our tests on 74 crystals, 83 quadrupole couplings of various elements lay typically 10% from the measured ones, and within 25% four times in five, though small ones can be far off."}, "notes": ["The gradients are for atoms at rest. Vzz is the tensor's principal value of largest size. A coupling is the size of eQVzz/h, for the isotope's tabulated quadrupole moment Q (Stone, IAEA, INDC(NDS)-0833, 2021). A site's number counts its element's sites in the structure's order."], "caution": "Some of these results are doubtful; see the notes after them.", "structure": {"cell": {"a": 6.891, "b": 11.938, "c": 6.892, "beta": 109.49}, "sites": [["Y", "2a", 0, 0, 0], ["Y", "4g", 0, 0.3322, 0], ["Y", "4h", 0, 0.1663, 0.5], ["Sc", "2d", 0, 0.5, 0.5], ["P", "4i", 0.2565, 0, 0.7455], ["P", "8j", 0.2444, 0.3372, 0.7449]], "relaxed_in": "r²SCAN", "starting_structure": "a calculated one from the Alexandria database"}, "values": {"sites": {"Y1": {"Vzz_1e21_V_per_m2": 2.26, "asymmetry": 0.02}, "Y2": {"Vzz_1e21_V_per_m2": -1.11, "asymmetry": 0.01}, "Y3": {"Vzz_1e21_V_per_m2": 0.03}, "Sc": {"Vzz_1e21_V_per_m2": -0.01}, "P1": {"Vzz_1e21_V_per_m2": 1.06, "asymmetry": 0.17}, "P2": {"Vzz_1e21_V_per_m2": 1.02, "asymmetry": 0.09}}}, "ground_state": {"method": "r²SCAN", "program": "dft", "energy_above_hull_meV_per_atom": 17, "magnetic_order": "none"}, "notes_on_the_results": {"notes": ["At Y1, Y2, Y3, P1 and P2, a coarser mesh of k-points may change the gradient by up to a quarter, or by 0.04 × 10²¹ V/m² where it is small.", "At Y3 the asymmetry comes out as 0.48. Only Vzz is given as a value, and it shows only that the gradient is near zero, since in a metal so small a one may be mostly the k-mesh's noise.", "At Sc the asymmetry comes out as 0.88, with Vzz at 45° to its shortest bond (to P), and 45Sc's coupling and highest NQR line as 0.074 and 0.015 MHz. Only Vzz is given as a value, and it shows only that the gradient is near zero, since in a metal so small a one may be mostly the k-mesh's noise.", "Where the asymmetry is near 1, Vzz's sign and axis say little."]}, "run_times": {"this_property": ["r²SCAN single point with electric field gradients, 2 runs (12 atoms): 9 s (7×7×7 k-mesh) and 16 s (9×9×9 k-mesh) on 16 vCPUs (AMD EPYC)."]}}